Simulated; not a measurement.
{"formula": "Ho2Al", "space_group": "Pnma", "property": "optical response and colour of a metal", "method": {"name": "r²SCAN", "program": "our DFT code", "known_error": "In our tests on 21 metals, its reflectance near 633 nm missed the measured one by 4 percentage points in the median, but by 19 to 28 in copper, TiN and AuAl₂, and in an earlier test by 38 in VN."}, "notes": ["The spectrum is that of independent particles, without local fields or spin–orbit coupling. The free electrons' damping isn't calculated, but taken as 0.1 eV. The transitions between bands are smeared by 0.1 eV, and their lifetimes, which would smooth peaks and dips, are left out.", "A reflectance is a flat surface's at normal incidence, and the colour is that of its mirror reflection in daylight. They and ε are means over polarisations. The film is free-standing and has that mean ε, and the sunlight is AM1.5G. The sphere is far smaller than the wavelength, and a value for a range is a mean over photon energy. The dip is the lowest clear local minimum from 390 to 750 nm, and its place is only rough.", "The 4f electrons of Ho are held in the core, so every transition from or to them is missing.", "The lowest plasmon is taken as the first energy at which ε₁ rises through zero with an ε₂ under 2, or under 5 if that zero is sharp. The strongest peak of energy loss can lie far higher. Over 8 eV ε₁ often grazes zero, so the plasmon can be many eV wide, and another zero could have counted. Its energy hasn't been tested against measurement.", "The remaining notes are on the crystal's structure and ground state.", "Ho is calculated as trivalent, with its 4f electrons held in the core, so their moment and levels are left out. Its PAW file is pslibrary's, regenerated with an added f projector that was set by agreement with VASP."], "caution": "The crystal's structure or ground state is in some doubt; see the notes after the results.", "values": {"unscreened_plasma_energy_of_free_electrons_eV": 2.55, "least_unscreened_plasma_energy_over_polarisations_eV": 2.23, "polarisation_of_plasmon_and_onset": "along c", "lowest_plasmon_eV": 13.29, "interband_onset_eV": null, "reflectance_percent": {"450 nm": 48, "550 nm": 52, "633 nm": 52, "650 nm": 53}, "permittivity_at_633_nm": {"ε1": -0.08, "ε2": 18}, "dip_in_reflectance": {"wavelength_nm": 430, "reflectance_percent": 47}, "interband_ε2": {"0.5 eV": 53, "0.75 eV": 41, "1 eV": 35, "1.25 eV": 34, "1.5 eV": 25, "2 eV": 18, "3 eV": 13, "5 eV": 5.2}, "plasmonic_quality_−ε1/ε2_at_633_nm": 0.0, "colour_CIELAB": {"L*": 78, "a*": -2, "b*": 4, "C*": 5}, "sunlight_absorbed_by_an_opaque_piece_percent": 43, "daylight_through_a_10_nm_film_percent": 26, "width_of_hyperbolic_range_eV": 0.0, "absorption_of_a_small_sphere_in_water_um2_per_um3": {"400 to 700 nm": 17, "700 to 1350 nm": 5.3}, "mean_interband_ε2_from_800_to_2500_nm": 36}, "structure": {"cell": {"a": 6.509, "b": 5.059, "c": 9.363}, "sites": [["Ho", "4c", 0.026, 0.25, 0.2098], ["Ho", "4c", 0.1903, 0.25, 0.5732], ["Al", "4c", 0.2108, 0.25, 0.8969]], "relaxed_in": "r²SCAN", "starting_structure": "a calculated one from the Materials Project"}, "ground_state": {"method": "r²SCAN", "program": "our DFT code", "energy_above_hull_meV_per_atom": 0, "magnetic_order_without_4f_moments": "none"}, "notes_on_the_results": {"notes": ["The free electrons' plasma energy is 2.55 eV (2.5 along a, 2.2 along b and 2.8 along c). The plasmon is given for light polarised along c, where the crystal conducts best. That polarisation's ε₁ first rises through zero at 0.75 eV, but with an ε₂ of 35 that is too damped to count as a plasmon. The lowest zero that is sharp, or has little loss, is the plasmon at 13.29 eV.", "For light polarised along c, the ε₂ of the transitions between bands is already over 1 at 0.3 eV, the lowest energy that is looked at, so no onset is given. A clear window, in which it stays under 1 just above the plasmon, is looked for only where the plasmon lies under 5 eV.", "At 633 nm, by axis, ε is −0.86 + 18i along a, 1.2 + 17i along b and −0.56 + 20i along c. Depending on the polarisation, it reflects 53% along a, 50% along b and 54% along c, a contrast of 4 points.", "The absorption of a small sphere of it in water has no strong, clear peak between 0.5 and 5 eV, but rises to 101 μm² per μm³ by 5 eV. The sphere's plasmon needs ε₁ near −3.5 and a small ε₂.", "From 1.82 eV to 2.32 eV, ε₁ is negative for one polarisation and positive for another, and that is the widest of several such stretches. But to count as hyperbolic it has to be larger in size than ε₂ in both, and no such range is 0.05 eV wide. Within that stretch it comes nearest at 2.02 eV, where ε is −0.46 + 18i along a, 1.1 + 17i along b and −1.3 + 20i along c.", "The remaining notes are on the crystal's structure and ground state.", "Learned potentials relaxed some other structures of this formula and put them higher, and DFT didn't calculate them, so one may still be lower."]}, "run_times": {"this_property": ["Our DFT code, r²SCAN single point with independent-particle optics (12 atoms, 210 k-points, 125 empty bands): 33 min on 4 vCPUs (AMD EPYC)."]}}